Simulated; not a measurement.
{"conductor": "Mo (bcc)", "boundary": "Σ13 (510)[001] symmetric tilt boundary", "disorientation_deg": 22.6, "guest": "Ni", "series": ["The resistance that guests add to the Σ13 (510)[001] symmetric tilt boundary of Mo (bcc)", "The resistance that Ni adds to conductors' grain boundaries"], "method": "Landauer transmission at zero bias between two semi-infinite perfect crystals, from plane-wave PAW DFT in our DFT code, in r²SCAN, PBEsol and LAK (the meta-GGA of Lebeda, Aschebrock and Kümmel), all on one structure. The junction's potential comes from a slab of 81 atoms, with about 15 Å or more of each crystal, k-points that span 38 Å or more, a Gaussian smearing of 0.1 eV and no search for lower electronic states. Each crystal's potential comes from a bulk run of its own. The plane waves fade out smoothly around 480 eV in r²SCAN, 360 eV in PBEsol and 570 eV in LAK. The conductance per area, G, is averaged over the electrons' energies at 300 K, with the atoms at rest, and is summed over 1,386 inequivalent k-points in r²SCAN, which the program refined. With G₁ and G₂ the perfect crystals' ballistic conductances, the specific resistance is 1/G − (1/G₁ + 1/G₂)/2, a formula that takes the arriving electrons' directions to be randomised. 1 fΩ m² is 10⁻¹⁵ Ω m². Those sizes and methods are of the cell with 3.95 guests per nm². The clean boundary has the same cutoffs, in its own repeat.", "structure_found_by": "The clean boundary is flat, ordered and at 0 K. 3,068 trials on interatomic potentials, ranked by the learned potential PET-MAD, proposed its forms. r²SCAN relaxed the best in a periodic bicrystal, whose boundaries are about 13 Å apart, and this is the lowest that ended soundly, or the simplest that ties with it. It was then set between two perfect crystals at r²SCAN's lattice, which were held at the offset of that bicrystal's grains, and r²SCAN relaxed the 20 Å between them again, in a slab with about 7 Å or more of each. At 1.32 guests per nm², a learned potential proposed the guest's sites, r²SCAN relaxed 7 of them, and the lowest sound one was taken. Each denser cell starts from that site in a smaller repeat, with no new search, so it needn't be the lowest form at its coverage, and whether it would form wasn't calculated. Every cell was relaxed as a bicrystal with guests at one of its two boundaries, whose grains could part and slide, and then between perfect crystals as the clean one was. The guests are an ordered array, and not a random one. The dilute guest had no moment over 0.1 μB, so no cell has spin.", "tests": "On 15 ordered grain boundaries in 11 conductors, 25 Å of each crystal in the slab changed the resistance by at most 0.5%. Relaxing a region about 10 Å thicker around each of those boundaries changed its resistance by at most 2%. As a second code, SIESTA with TBtrans repeated 200 of our smaller ordered boundaries in PBEsol, on the same structures and by the same formula. Of those, 95 had a guest, and 183 were drawn at random. It gave no result on 2 more. Our DFT code's whole resistance differed from SIESTA's by a median 1.3%, and by at most 20%. In seven null tests, in which the guest was the host's own atom in a shaken supercell, the resistance came within 1.5% of the clean boundary's, and our margin for a real change is twice that. Without the refined run, what the guests add in the main method moved by a median 0.2% of the clean boundary's resistance, and by at most 3%, in 51 cells of 19 cases. A null test at copper's coherent twin was then 3.6% off, so without that run the margin is 7% at a boundary that reflects under a tenth.", "lab_check": "We found no usable measurement of what a known amount of an impurity adds to a boundary's resistance. On elemental metals' clean boundaries this method missed its lab check, as in earlier studies, since real polycrystals resisted up to several times as much.", "the_dilute_site": {"about": "In r²SCAN, PBEsol and RPBE, on r²SCAN's structures, scaled to each method's lattice, at a fixed length and at 0 K. A negative energy favours the boundary over the guest's lowest site in the bulk. In 20 tests, twice the area moved such an energy by about 0.04 eV on average (3 to 6% of the mean size), and by 0.2 eV at most. The lab check above isn't of these energies.", "sort": "an added atom", "distance_from_the_boundary's_plane_A": 0.0, "segregation_energy_eV": {"r²SCAN": -1.63, "PBEsol": -1.54, "RPBE": -1.37}}, "by_coverage": [{"guests_per_nm2": 1.32, "guests'_spacing_along_their_rows_and_between_those_A": [9.3, 8.1], "doubts": ["Some of these results are doubtful; see the notes after them."], "results": {"r²SCAN": {"specific_resistance_fOhm_m2": 0.612, "conductance_per_fOhm_m2": 0.7029, "perfect_crystal's_ballistic_conductance_per_fOhm_m2": 1.23, "percent_of_channels_reflected": 43.0, "program's_estimate_of_the_k_sum's_error_in_the_conductance_percent": 0.8}, "PBEsol": {"specific_resistance_fOhm_m2": 0.59, "conductance_per_fOhm_m2": 0.7266, "perfect_crystal's_ballistic_conductance_per_fOhm_m2": 1.27, "percent_of_channels_reflected": 42.8, "program's_estimate_of_the_k_sum's_error_in_the_conductance_percent": 0.7}, "LAK": {"specific_resistance_fOhm_m2": 0.639, "conductance_per_fOhm_m2": 0.6767, "perfect_crystal's_ballistic_conductance_per_fOhm_m2": 1.19, "percent_of_channels_reflected": 43.2, "program's_estimate_of_the_k_sum's_error_in_the_conductance_percent": 0.7}}, "clean_boundary's_specific_resistance_fOhm_m2": {"r²SCAN": 0.588, "PBEsol": 0.56, "LAK": 0.625}, "added_resistance_fOhm_m2": {"r²SCAN": 0.024, "PBEsol": 0.029, "LAK": 0.014}, "added_as_percent_of_the_clean": {"r²SCAN": 4, "PBEsol": 5, "LAK": 2}, "agreement": "The change is within our margin of 3% in some of the methods.", "in_r²SCAN": {"guest's_neighbours_within_1.25_times_its_shortest_bonds_A": {"Mo": [2.44, 2.44, 2.44, 2.44, 2.48, 2.48, 2.51, 2.51, 2.93]}, "widening_over_the_clean_boundary_A": 0.11, "grains'_slide_from_the_start_A": 0.0, "largest_change_in_a_distance_under_3.5_A_from_the_start_A": 0.02, "guest's_Bader_charge_e": -0.89}, "notes_on_the_results": {"doubts": ["In r²SCAN and PBEsol and LAK this cell or the clean one lacks the second, refined self-consistent run, so their difference is less sure."]}}, {"guests_per_nm2": 3.95, "guests'_spacing_along_their_rows_and_between_those_A": [3.2, 8.0], "doubts": ["Some of these results are doubtful; see the notes after them."], "results": {"r²SCAN": {"specific_resistance_fOhm_m2": 0.616, "conductance_per_fOhm_m2": 0.7018, "perfect_crystal's_ballistic_conductance_per_fOhm_m2": 1.24, "percent_of_channels_reflected": 43.2, "program's_estimate_of_the_k_sum's_error_in_the_conductance_percent": 0.8}, "PBEsol": {"specific_resistance_fOhm_m2": 0.593, "conductance_per_fOhm_m2": 0.7252, "perfect_crystal's_ballistic_conductance_per_fOhm_m2": 1.27, "percent_of_channels_reflected": 43.0, "program's_estimate_of_the_k_sum's_error_in_the_conductance_percent": 0.8}, "LAK": {"specific_resistance_fOhm_m2": 0.647, "conductance_per_fOhm_m2": 0.6738, "perfect_crystal's_ballistic_conductance_per_fOhm_m2": 1.19, "percent_of_channels_reflected": 43.6, "program's_estimate_of_the_k_sum's_error_in_the_conductance_percent": 0.7}}, "clean_boundary's_specific_resistance_fOhm_m2": {"r²SCAN": 0.588, "PBEsol": 0.56, "LAK": 0.625}, "added_resistance_fOhm_m2": {"r²SCAN": 0.028, "PBEsol": 0.033, "LAK": 0.022}, "added_as_percent_of_the_clean": {"r²SCAN": 5, "PBEsol": 6, "LAK": 3}, "agreement": "All 3 methods with a value have it raise the resistance, by 3% to 6%.", "in_r²SCAN": {"guest's_neighbours_within_1.25_times_its_shortest_bonds_A": {"Mo": [2.48, 2.48, 2.48, 2.48, 2.52, 2.52, 2.53, 2.53, 2.93]}, "widening_over_the_clean_boundary_A": 0.29, "grains'_slide_from_the_start_A": 0.01, "largest_change_in_a_distance_under_3.5_A_from_the_start_A": 0.15, "guest's_Bader_charge_e": -0.78}, "notes_on_the_results": {"doubts": ["In r²SCAN and PBEsol and LAK this cell or the clean one lacks the second, refined self-consistent run, so their difference is less sure."]}}], "the_boundary": {"about": "In r²SCAN, for the clean boundary in the periodic bicrystal. A bond joins atoms within 3.8 Å. An atom is disturbed if its neighbours lie, as a root mean square, over a tenth of the shortest bond from their places in either grain.", "lattice_constants_A": [3.151, 3.151, 3.151], "energy_J_m2": 1.951, "excess_volume_A3_per_A2": 0.21, "repeat's_area_A2": 25.3, "the_boundary's_plane_is": "a mirror", "disturbed_atoms_per_nm2": 23.7, "net_bonds_missing_per_nm2": 11.9, "shortest_distances_A": {"bicrystal": {"Mo–Mo": 2.54}, "bulk": {"Mo–Mo": 2.73}}}, "structure_at_3.95_guests_per_nm2": {"guest's_place_among_the_atoms_between_counted_from_0": 17, "repeat_in_the_plane_A": [[3.1508, 0.0, 0.0], [-1.5754, 8.0329, 0.0]], "lower_crystal": {"fills_the_heights_below_A": 3.204, "vectors_A": [[3.1508, 0.0, 0.0], [1.5754, 8.0329, 0.0], [0.0, -3.0896, 0.6179]], "atoms_A": [["Mo", 1.575, 0.009, 6.602]]}, "atoms_between_A": [["Mo", 0.0, 7.422, 3.516], ["Mo", 0.0, 4.331, 4.125], ["Mo", 0.0, 1.24, 4.754], ["Mo", 1.575, 6.19, 5.372], ["Mo", 1.575, 3.097, 5.97], ["Mo", 1.575, 0.017, 6.62], ["Mo", 0.0, 4.955, 7.207], ["Mo", 0.0, 1.855, 7.854], ["Mo", 1.575, 6.822, 8.482], ["Mo", 1.575, 3.7, 9.008], ["Mo", 1.575, 0.625, 9.782], ["Mo", 0.0, 5.605, 10.253], ["Mo", 0.0, 2.411, 10.92], ["Mo", 1.575, 7.438, 11.703], ["Mo", 1.575, 4.336, 11.915], ["Mo", 1.575, 1.096, 13.347], ["Mo", 0.0, 6.011, 13.351], ["Ni", 0.0, 3.076, 13.352], ["Mo", 1.575, 4.339, 14.787], ["Mo", 1.575, 7.44, 14.999], ["Mo", 0.0, 2.414, 15.784], ["Mo", 0.0, 5.609, 16.45], ["Mo", 1.575, 0.628, 16.921], ["Mo", 1.575, 3.704, 17.696], ["Mo", 1.575, 6.826, 18.221], ["Mo", 0.0, 1.859, 18.849], ["Mo", 0.0, 4.96, 19.497], ["Mo", 1.575, 0.021, 20.083], ["Mo", 1.575, 3.101, 20.734], ["Mo", 1.575, 6.195, 21.331], ["Mo", -0.001, 1.245, 21.949], ["Mo", -0.001, 4.336, 22.578], ["Mo", -0.001, 7.427, 23.187]], "upper_crystal": {"fills_the_heights_above_A": 23.5, "vectors_A": [[-3.1508, 0.0, 0.0], [-1.5754, -8.0329, 0.0], [0.0, 3.0896, 0.6179]], "atoms_A": [["Mo", 1.575, 0.014, 20.101]]}}, "run_times": ["r²SCAN relaxation between two leads, in our DFT code (54 atoms): 13 s on one H200.", "r²SCAN relaxation of a bicrystal and its third vector, in our DFT code, 2 runs (126 to 127 atoms): 49 to 320 s each on 32 vCPUs (AMD EPYC).", "r²SCAN relaxation between two leads, in our DFT code, 2 runs (55 to 157 atoms): 67 to 480 s each on 32 vCPUs (AMD EPYC).", "r²SCAN transmission in our DFT code (235 atoms): 377 s on one H100.", "PBEsol transmission in our DFT code, 2 runs (80 to 235 atoms): 48 to 300 s each on one H100.", "LAK transmission in our DFT code (235 atoms): 531 s on one H100.", "r²SCAN transmission in our DFT code, 2 runs (80 to 81 atoms): 433 to 1,560 s each on 32 vCPUs (AMD EPYC).", "LAK transmission in our DFT code, 2 runs (80 to 81 atoms): 962 to 4,088 s each on 32 vCPUs (AMD EPYC 9755, Intel Xeon).", "r²SCAN relaxation of a bicrystal and its third vector, in our DFT code, 2 runs (42 to 43 atoms): 71 to 193 s each on 16 vCPUs (Intel Xeon).", "PBEsol transmission in our DFT code (81 atoms): 1,404 s on 32 vCPUs (AMD EPYC)."]}